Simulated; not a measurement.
{"formula": "PbThCl14", "space_group": "P1", "property": "electric field gradients and quadrupole couplings", "method": {"name": "r²SCAN+rVV10", "program": "dft", "known_error": "In our tests on 74 crystals, 83 quadrupole couplings of various elements lay typically 10% from the measured ones, and within 25% four times in five, though small ones can be far off."}, "notes": ["The gradients are for atoms at rest. Vzz is the tensor's principal value of largest size. A coupling is the size of eQVzz/h, for the isotope's tabulated quadrupole moment Q (Stone, IAEA, INDC(NDS)-0833, 2021). A site's number counts its element's sites in the structure's order.", "Spin–orbit coupling is left out, which can move the gradients at and beside Pb and Th. In our tests it moved some heavy elements' by next to nothing, and Bi's in Bi₂Se₃ by over half.", "We haven't compared a gradient at Pb and Th with measurement, so the known error doesn't cover it.", "The remaining notes are on the crystal's structure and ground state.", "DFT overbinds the Cl₃⁻ ion. In our test of the free ion, Cl⁻ and Cl₂ bind by 1.07 eV in CCSD(T), but by 1.50 in r²SCAN and 1.29 in HSE06. So a crystal that holds it can seem more stable than it is, by about that difference for each ion. In our tests on three salts of Br₃⁻ and I₃⁻, which are measured from the solid halogens, r²SCAN and HSE06 differed by under 0.1 eV, against 0.6 to 0.7 for those of F₃⁻.", "The gap of a halide in r²SCAN+rVV10 is typically 25 to 35% too narrow, by our tests."], "caution": "Some of these results are doubtful; see the notes after them.", "values": {"sites": {"Pb": {"Vzz_1e21_V_per_m2": -26.0, "asymmetry": 0.81}, "Th": {"Vzz_1e21_V_per_m2": -34.6, "asymmetry": 0.85, "isotope": "229Th", "quadrupole_coupling_size_MHz": 2599, "highest_NQR_line_MHz": 705}, "Cl1": {"Vzz_1e21_V_per_m2": 23.7, "asymmetry": 0.21, "Vzz_axis": "towards a neighbouring Pb", "isotope": "35Cl", "quadrupole_coupling_size_MHz": 46.7, "highest_NQR_line_MHz": 23.5}, "Cl2": {"Vzz_1e21_V_per_m2": 28.5, "asymmetry": 0.36, "Vzz_axis": "towards a neighbouring Cl", "isotope": "35Cl", "quadrupole_coupling_size_MHz": 56.4, "highest_NQR_line_MHz": 28.8}, "Cl3": {"Vzz_1e21_V_per_m2": 56.1, "asymmetry": 0.02, "Vzz_axis": "towards a neighbouring Cl", "isotope": "35Cl", "quadrupole_coupling_size_MHz": 111, "highest_NQR_line_MHz": 55.4}, "Cl4": {"Vzz_1e21_V_per_m2": 55.5, "asymmetry": 0.16, "Vzz_axis": "towards a neighbouring Cl", "isotope": "35Cl", "quadrupole_coupling_size_MHz": 110, "highest_NQR_line_MHz": 55.1}, "Cl5": {"Vzz_1e21_V_per_m2": 29.8, "asymmetry": 0.04, "Vzz_axis": "towards a neighbouring Pb", "isotope": "35Cl", "quadrupole_coupling_size_MHz": 58.9, "highest_NQR_line_MHz": 29.4}, "Cl6": {"Vzz_1e21_V_per_m2": 52.9, "asymmetry": 0.03, "Vzz_axis": "towards a neighbouring Cl", "isotope": "35Cl", "quadrupole_coupling_size_MHz": 104, "highest_NQR_line_MHz": 52.2}, "Cl7": {"Vzz_1e21_V_per_m2": 20.8, "asymmetry": 0.39, "Vzz_axis": "towards a neighbouring Cl", "isotope": "35Cl", "quadrupole_coupling_size_MHz": 41.1, "highest_NQR_line_MHz": 21.1}, "Cl8": {"Vzz_1e21_V_per_m2": 46.4, "asymmetry": 0.18, "Vzz_axis": "towards a neighbouring Cl", "isotope": "35Cl", "quadrupole_coupling_size_MHz": 91.6, "highest_NQR_line_MHz": 46.1}, "Cl9": {"Vzz_1e21_V_per_m2": 57.1, "asymmetry": 0.05, "Vzz_axis": "towards a neighbouring Cl", "isotope": "35Cl", "quadrupole_coupling_size_MHz": 113, "highest_NQR_line_MHz": 56.4}, "Cl10": {"Vzz_1e21_V_per_m2": 31.4, "asymmetry": 0.14, "Vzz_axis": "towards a neighbouring Pb", "isotope": "35Cl", "quadrupole_coupling_size_MHz": 62.1, "highest_NQR_line_MHz": 31.2}, "Cl11": {"Vzz_1e21_V_per_m2": 3.4, "asymmetry": 0.78, "Vzz_axis": "at 20° to its shortest bond (to Th)", "isotope": "35Cl", "quadrupole_coupling_size_MHz": 6.71, "highest_NQR_line_MHz": 3.68}, "Cl12": {"Vzz_1e21_V_per_m2": -3.78, "asymmetry": 0.73, "Vzz_axis": "at 89° to its shortest bond (to Th)", "isotope": "35Cl", "quadrupole_coupling_size_MHz": 7.48, "highest_NQR_line_MHz": 4.05}, "Cl13": {"Vzz_1e21_V_per_m2": 7.45, "asymmetry": 0.78, "Vzz_axis": "towards a neighbouring Pb", "isotope": "35Cl", "quadrupole_coupling_size_MHz": 14.7, "highest_NQR_line_MHz": 8.07}, "Cl14": {"Vzz_1e21_V_per_m2": 17.4, "asymmetry": 0.47, "Vzz_axis": "towards a neighbouring Pb", "isotope": "35Cl", "quadrupole_coupling_size_MHz": 34.4, "highest_NQR_line_MHz": 17.8}}}, "structure": {"cell": {"a": 7.11, "b": 7.781, "c": 10.213, "alpha": 101.77, "beta": 90.46, "gamma": 121.82}, "sites": [["Pb", "1a", 0, 0, 0], ["Th", "1a", 0.725, 0.8265, 0.364], ["Cl", "1a", -0.0374, 0.7982, 0.7703], ["Cl", "1a", 0.189, 0.0174, 0.4626], ["Cl", "1a", 0.2475, 0.6816, 0.6444], ["Cl", "1a", 0.2821, 0.8208, 0.3215], ["Cl", "1a", 0.3832, 0.1588, 0.0905], ["Cl", "1a", 0.3548, 0.3825, 0.8255], ["Cl", "1a", 0.3591, 0.6133, 0.162], ["Cl", "1a", 0.4154, 0.566, 0.5364], ["Cl", "1a", 0.5454, 0.2755, 0.7564], ["Cl", "1a", 0.8067, 0.1489, 0.9267], ["Cl", "1a", 0.7985, 0.1113, 0.5767], ["Cl", "1a", 0.7207, 0.4963, 0.3912], ["Cl", "1a", 0.914, 0.1547, 0.2466], ["Cl", "1a", 0.8429, 0.6852, 0.1002]], "relaxed_in": "r²SCAN+rVV10", "starting_structure": "a calculated one from the Alexandria database"}, "ground_state": {"method": "r²SCAN+rVV10", "program": "dft", "energy_above_hull_meV_per_atom": 108, "magnetic_order": "none"}, "notes_on_the_results": {"notes": ["By Löwdin's projections, Cl3's p orbital along the axis of Vzz holds 1.06 electrons, and the two across it 1.98 each on average; Cl4's p orbital along the axis of Vzz holds 1.08 electrons, and the two across it 1.93 each on average; Cl9's p orbital along the axis of Vzz holds 1.04 electrons, and the two across it 1.97 each on average. These counts move charge from anions to cations, so they compare only between sites with like neighbours, and to about 0.03 electron. In our tests such counts followed large changes of a gradient, but not always those of about 10%.", "Where the asymmetry is near 1, Vzz's sign and axis say little.", "The remaining notes are on the crystal's structure and ground state.", "The crystal's relaxation moved far from the starting structure."]}, "run_times": {"this_property": ["r²SCAN+rVV10 single point with electric field gradients (16 atoms, 90 k-points): 37 s on 16 vCPUs (Intel Xeon).", "r²SCAN+rVV10 single point (16 atoms, 90 k-points): 60 s on 16 vCPUs (Intel Xeon).", "Together these used 26 vCPU-minutes."]}}